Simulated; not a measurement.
{"formula": "W2Co5Rh", "space_group": "Amm2", "property": "magnetic ground state among collinear orders", "method": {"name": "r²SCAN", "program": "dft", "known_error": "On metals of V to Ni other than oxides and halides in our tests, it told rightly whether a magnet has a net moment or is an antiferromagnet in 82 of 96, made strong magnets' net moments 14% too large on average, and gave moments to 13 of 22 that have no magnetic order. Its competing phases and elements may have used any of our builds. Put on one zero, their energies agreed within 0.13 meV per atom in nine of ten, but about one magnetic run in fifty ended in another state."}, "notes": ["The moments are spins alone, and a site's is that within a sphere whose radius is about 0.4 of its atom's shortest bond.", "A label such as W1 counts that element's sites, in the structure's order.", "The values with spin–orbit coupling rest on a further run, with no atom moved and the spins started along c. All the others leave it out.", "r²SCAN puts the magnetic metals Cr, Fe and Co too low in energy beside many of their compounds, so one that has been made can seem unstable, most of all where that element is among its competing phases.", "Plain r²SCAN's moments in the antiferromagnetic metals that we tested were about right where the measured ones are large, but 1 to 2 μB too high where those are about 2 μB or less. Plain r²SCAN also gives moments, small or large, to many metals that have no magnetic order."], "caution": "Some of these results are doubtful; see the notes after them.", "structure": {"cell": {"a": 4.174, "b": 5.22, "c": 8.832}, "sites": [["W", "2a", 0, 0, 0], ["W", "2b", 0.5, 0, 0.3287], ["Co", "2a", 0, 0, 0.4997], ["Co", "4d", 0, 0.2471, 0.2414], ["Co", "4e", 0.5, 0.2464, 0.5796], ["Rh", "2b", 0.5, 0, 0.8228]], "relaxed_in": "r²SCAN", "starting_structure": "a calculated one from the Open Quantum Materials Database"}, "values": {"magnetic_order": "antiferromagnetic", "kind_of_order_is_decided_in_this_method": true, "net_moment_μB_per_formula_unit": 0.0, "site_moments_μB": {"W1": [0.11, -0.11], "W2": [0.07, -0.07], "Co1": [1.16, -1.16], "Co2": [1.19, -1.19], "Co3": [1.24, -1.24], "Rh": [0.16, -0.16]}, "with_spin_orbit": {"sizes_of_spin_moments_μB": {"Co": 1.2, "Rh": 0.16}}, "without_it_on_the_same_k_points": {"sizes_of_spin_moments_μB": {"Co": 1.2, "Rh": 0.16}}, "list_of_orders": [{"order": "the ground state's order (spins opposed in none of the Co1–Co2 pairs at 2.52 Å, none of the Co2–Co3 pairs at 2.53 Å and all of the Co1–Co2 pairs at 2.61 Å)", "energy_meV_per_magnetic_atom": -15.8}, {"order": "parallel spins (0.9 μB on Co)", "energy_meV_per_magnetic_atom": 0}, {"order": "spins opposed in half of the Co1–Co2 pairs at 2.52 Å, half of the Co2–Co3 pairs at 2.53 Å and half of the Co1–Co2 pairs at 2.61 Å (0.5 to 1.2 μB on Co)", "energy_meV_per_magnetic_atom": 4.4}, {"order": "spins opposed in all of the Co1–Co2 pairs at 2.52 Å, all of the Co2–Co3 pairs at 2.53 Å and none of the Co1–Co2 pairs at 2.61 Å", "energy_meV_per_magnetic_atom": 12.6}]}, "ground_state": {"method": "r²SCAN", "program": "dft", "energy_above_hull_meV_per_atom": 96}, "notes_on_the_results": {"notes": ["By their coarse meshes of k-points, the list's energies can be several meV off.", "Spins are parallel out to 2.58 Å, and opposed in all of the Co1–Co2 pairs at 2.62 Å and in none of the Co2–Co2 pairs at 2.64 Å.", "This is the lowest state found from 22 collinear starts. The list's distances and energies, per Co, are from rougher runs with fewer k-points, on the structure relaxed from parallel spins. With the two compared states relaxed and with the full k-points, this state lies 19.4 meV per Co below parallel spins. The list leaves out further states, from +22 up."]}}